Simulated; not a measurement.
{"formula": "C16H10Se4", "space_group": "P2_1/c", "property": "effective masses", "method": {"name": "r²SCAN+rVV10 without spin–orbit coupling or phonons, as the bare bands' conductivity masses, averaged over each edge's carriers at 300 K", "program": "The DFT code and BoltzTraP2 26.3.1"}, "notes": ["A carrier's mass is the harmonic mean over directions.", "The distance to the next band is the least at one k-point, among the states within 0.1 eV of the edge.", "Spin–orbit coupling splits a degenerate valence top, and can make the holes' density-of-states mass lighter.", "Coordinates of k are in the reciprocal axes of the conventional cell."], "caution": "Some of these results are doubtful; see the notes after them.", "values": {"electron_mass_mₑ": 2.5, "electron_masses_by_direction_mₑ": {"along b": 1.7, "at 8° from [10−1]": 2.3, "at 23° from the normal to the ab plane": 6.3}, "electron_density_of_states_mass_mₑ": 2.4, "effective_density_of_conduction_states_at_300_K_per_cm3": 9.1e+19, "conduction_bottom_at": "Γ", "distance_to_the_next_conduction_band_eV": 0.08, "hole_mass_mₑ": 7.3, "hole_masses_by_direction_mₑ": {"along c": 3.8, "along b": 9.7, "normal to the bc plane": 22}, "hole_density_of_states_mass_mₑ": 10, "effective_density_of_valence_states_at_300_K_per_cm3": 8.2e+20, "valence_top_at": "zone-boundary point k = (0.5, 0.5, −0.5)", "distance_to_the_next_valence_band_eV": 0.0}, "structure": {"cell": {"a": 9.599, "b": 12.983, "c": 5.731, "beta": 92.1}, "sites": [["C", "4e", 0.0242, 0.1193, 0.4322], ["C", "4e", 0.0818, 0.1589, 0.6393], ["C", "4e", 0.1081, 0.0695, 0.2763], ["C", "4e", 0.2241, 0.1492, 0.6895], ["C", "4e", 0.251, 0.0571, 0.3265], ["C", "4e", 0.3083, 0.098, 0.5351], ["C", "4e", 0.3373, 0.4994, 0.6646], ["C", "4e", 0.4617, 0.0294, 0.0819], ["H", "4e", 0.0166, 0.1974, 0.7623], ["H", "4e", 0.0636, 0.04, 0.1132], ["H", "4e", 0.0868, 0.6263, 0.1085], ["H", "4e", 0.2692, 0.1806, 0.8505], ["H", "4e", 0.4182, 0.0873, 0.5794], ["Se", "4e", 0.2646, 0.6304, 0.5684], ["Se", "4e", 0.45, 0.6562, 0.3149]], "relaxed_in": "r²SCAN+rVV10", "starting_structure": "a measured one from the Crystallography Open Database"}, "ground_state": {"method": "r²SCAN+rVV10", "program": "dft", "energy_above_hull_meV_per_atom": 230, "magnetic_order": "none"}, "notes_on_the_results": {"notes": ["Two bands meet at the valence top, to within 5 meV.", "The gap of these bands, 1.03 eV, is well under HSE06's with spin–orbit coupling, 1.75, so their edges may be other states than the real ones, or have other shapes.", "The remaining notes are on the crystal's structure and ground state.", "Its volume ends 6% smaller than in the measured structure from which it began. The calculation leaves out thermal and zero-point expansion.", "In our tests on crystals of molecules, so narrow a gap in r²SCAN+rVV10 was typically 25 to 40% narrower than HSE06's, which may itself be too narrow."], "on_the_method": {"known_error": "We have no test on crystals of molecules or on bands as narrow as its holes', whose masses depend strongly on the functional, and whose real carriers often hop as small polarons."}}, "run_times": {"this_property": ["r²SCAN+rVV10 single point with band energies, 7 runs (60 atoms, 20 k-points): from 17 s (bands at 1 k-point) to 3.6 min (bands at 320 k-points) on 16 vCPUs, summing to 9.3 min.", "BoltzTraP2, band interpolation and Boltzmann transport (60 atoms, 5 bands, 530 irreducible k-points): 11 s on 4 vCPUs (AMD EPYC).", "Together these used 2.5 vCPU-hours."]}}